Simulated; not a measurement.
{"formula": "ZnVO3", "space_group": "Cmcm", "property": "surface energy and band edges", "of": {"face": "(1 0 1)", "termination": "ZnVO3, with ZnVO3 at 1.85 Å beneath it as cut"}, "method": {"name": "r²SCAN+U (U = 1 eV on V) on a slab", "program": "dft", "known_error": "Magnets with a gap are untested, and on ten faces of other crystals ionisation energies were on average 0.8 eV too low in r²SCAN and 0.4 eV off in HSE06, and up to 1.7 and 1.1 too low. No slab in those tests had a U."}, "notes": ["The slab was started in the crystal's magnetic order, and no other was tried at the face.", "The band edges are the crystal's own, and leave out the face's states in the gap.", "The moments are sizes, for each element's outermost atoms, however deep those lie. Each is within a sphere whose radius is about 0.4 of its atom's shortest bond, so a change in that bond at the face changes the value by that alone.", "The cut breaks 5.3 V–O (1.94 Å) and 5.3 Zn–O (2.06 Å) bonds per nm², for the two new faces together.", "The slab is bare and stoichiometric. A learned potential (PET-OMat) chose its cut and starting positions, from which r²SCAN+U relaxed it, with its middle held. A reconstruction may have been missed.", "The remaining notes are on the crystal's structure and ground state.", "r²SCAN+U can choose the wrong magnetic order, or give one to a crystal that really has none.", "A U can give moments to a compound with one d electron that really has none, as it does the metal SrVO₃, and VO₂, whose ions really pair."], "caution": "Some of these results are doubtful; see the notes after them.", "values": {"surface_energy_J_per_m2": 0.84, "ionisation_energy_eV": 5.45, "electron_affinity_eV": 3.17, "gap_at_face_eV": 1.77, "filled_surface_states_above_valence_top_eV": 0.12, "empty_surface_states_below_conduction_bottom_eV": 0.39, "tensile_surface_stress_averaged_over_directions_N_per_m": 1.7, "outer_atoms_move_out_from_slab_middle_A": {"O": {"least": -0.04, "greatest": 0.18}, "Zn": -0.08, "V": -0.11}, "moment_within_spheres_of_topmost_atoms_μB": {"V": 0.69}, "their_moment_within_spheres_in_the_crystal_μB": {"V": 0.73}}, "structure": {"cell": {"a": 5.266, "b": 10.141, "c": 5.217}, "sites": [["Zn", "4c", 0, 0.0775, 0.25], ["V", "4c", 0, 0.4281, 0.25], ["O", "4c", 0, 0.2653, 0.25], ["O", "8e", 0.2639, 0, 0]], "relaxed_in": "r²SCAN+U (U = 1 eV on V)", "starting_structure": "a guess, made by putting other elements into another crystal's structure, and relaxing or resizing it with learned potentials", "slab": {"atoms": 90, "thickness_A": 16.7, "surface_cell": {"a": 7.41, "b": 10.14, "gamma": 90.0}}}, "ground_state": {"method": "r²SCAN+U", "program": "dft", "energy_above_hull_meV_per_atom": 5, "magnetic_order": "ferromagnetic", "kind_of_order_is_decided_in_this_method": false}, "notes_on_the_results": {"notes": ["A calculation of the band edges in HSE06 failed.", "In the slab's middle, the orbitals that have a U started from the crystal's own filling. Near its faces they went on from a thinner slab's, which had started from that too. The free atoms were slightly shaken. Some or all of the outer V ions ended in another filling than the crystal's. The outer ions' other fillings weren't searched, and one may lie lower.", "The remaining notes are on the crystal's structure and ground state.", "The magnetic order is undecided, since the lowest states are too close to rank with confidence.", "The gap depends on the order: in r²SCAN+U and on the same k-points, another state, with opposed spins and no net moment, has a gap that is 0.19 eV wider."]}, "run_times": {"this_property": ["The learned potential PET-OMat, first guess at the structure, which DFT may not use (10 atoms): 8 s on 4 vCPUs (Intel Xeon).", "The learned potential PET-OMat, screening and relaxations of candidate slabs, 3 runs (at most 96 atoms): from 87 s (1 face) to 5.7 min (13 faces) on 16 vCPUs, summing to 9.4 min.", "r²SCAN+U relaxation in a fixed cell, 9 runs (spin-polarised): from 17 s (10 atoms, 96 k-points, 5 steps) to 3.8 min (90 atoms, 6 k-points, cell with vacuum, 6 steps) on 16 vCPUs (AMD EPYC), summing to 12 min.", "r²SCAN+U single point, 3 runs (10 atoms, spin-polarised): from 14 s (96 k-points) to 26 s (78 k-points) on 4 vCPUs (AMD EPYC), summing to 57 s.", "r²SCAN+U single point, 9 runs (spin-polarised, cell with vacuum): from 21 s (30 atoms, 9 k-points) to 1.7 min (50 atoms, 16 k-points) on 16 vCPUs (AMD EPYC), summing to 7.1 min.", "r²SCAN+U single point with band energies, 3 runs (spin-polarised, cell with vacuum): from 2.4 min (40 atoms, 16 k-points, bands at 38 k-points) to 6.5 min (90 atoms, 6 k-points, bands at 17 k-points) on 16 vCPUs (AMD EPYC), summing to 12 min.", "r²SCAN+U single point with band energies (10 atoms, 48 k-points, bands at 1 k-point, spin-polarised): 9 s on 4 vCPUs (AMD EPYC).", "HSE06 single point with band energies (10 atoms, 48 k-points, bands at 4 k-points, spin-polarised): 26 s on 16 vCPUs (AMD EPYC).", "HSE06 single point, 2 runs (30 atoms, 9 k-points, spin-polarised, cell with vacuum): 9.1 to 11 min each on 16 vCPUs (AMD EPYC).", "HSE06 single point, unfinished (60 atoms, 4 k-points, spin-polarised, cell with vacuum): 5.0 h on 16 vCPUs (AMD EPYC).", "Together these used 96 vCPU-hours.", "These runs were for 3 cuts of its faces together."]}}